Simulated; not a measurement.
{"formula": "ErSi2", "space_group": "P6/mmm", "property": "relaxed structure and ground state", "method": {"name": "SCAN", "program": "VASP 6.6.1", "in_general": "The crystal is relaxed with density functional theory in VASP, a plane-wave PAW code, using SCAN, a meta-GGA functional, with spin. DFT starts from a learned potential's guess (PET-MAD or PET-OMat) where that lies near the starting structure, and from the starting structure too where the guess goes far. A few collinear magnetic orders are tried wherever a moment survives, and the relaxation keeps the starting symmetry unless such an order lowers it. All this is at 0 K, for perfectly ordered crystals, without zero-point energy, spin–orbit coupling, a Hubbard U or long-range dispersion forces. VASP gives the energies, forces and stresses, and our own optimiser moves the atoms and the cell, with the stress corrected for the finite cutoff.", "caveats": ["Holding 4f in the core can leave false steps in formation energy against La and Lu, which keep it in the valence. We haven't measured them in SCAN. A frozen 4f shell overstates the lanthanides' contraction. In our r²SCAN tests against measured cells, insulators' volumes were typically 2% too large with Pr or Nd and 1 to 2% too small with Dy to Tm, against 0.5% too large with Y, La or Lu.", "The real crystal lacks some of its Si. This is the ideal structure, with none missing.", "Our PAW files hold the 4f electrons of Er in the core, as those of a trivalent ion, so its 4f moments and levels are left out unless a method treats that shell by name."]}, "notes": ["Er is calculated as trivalent, with its 4f electrons held in the core, so their moment and levels are left out.", "Holding 4f in the core can leave false steps in formation energy against La and Lu, which keep it in the valence. We haven't measured them in SCAN. A frozen 4f shell overstates the lanthanides' contraction. In our r²SCAN tests against measured cells, insulators' volumes were typically 2% too large with Pr or Nd and 1 to 2% too small with Dy to Tm, against 0.5% too large with Y, La or Lu."], "values": {"volume_Å3_per_atom": 18.19, "density_g_per_cm3": 6.8, "formation_energy_eV_per_atom": -0.455, "band_gap_eV": 0.0, "magnetic_order_without_4f_moments": "none"}, "structure": {"cell": {"a": 4.024, "c": 3.892}, "sites": [["Er", "1a", 0, 0, 0], ["Si", "2d", "1/3", "2/3", 0.5]], "relaxed_in": "SCAN", "starting_structure": "a calculated one from the Materials Project", "before_relaxation": {"space_group": "P6/mmm", "cell": {"a": 4.07, "c": 3.862}, "sites": [["Er", "1a", 0, 0, 0], ["Si", "2d", "1/3", "2/3", 0.5]]}}, "notes_on_the_results": {"notes": ["Relaxed ErSi₂: space group P6/mmm, 3 atoms in the primitive cell, 18.19 Å³ per atom, 6.80 g/cm³", "Neighbours: Er has 12 Si at 3.03 Å. Si has 3 Si at 2.32 Å and 6 Er at 3.03 Å. The shortest Er–Er distance is 3.89 Å.", "Formation energy: −0.455 eV per atom, from hcp Er (space group P6_3/mmc, with weak ferromagnetic 5d moments in SCAN) and Si (space group Fd-3m).", "Magnetism: no moments. No lower state came from starting with parallel spins. Er's 4f moment is left out, since its 4f electrons are held in the core.", "Band gap (SCAN): none, so it is a metal. The density of states at the Fermi level, averaged over about 0.1 eV, is 0.55 per eV per atom."]}, "run_times": {"this_calculation": ["The learned potential PET-OMat, first guess at the structure, which DFT may not use (3 atoms): 8 s on 4 vCPUs (AMD EPYC).", "VASP, SCAN single point, 3 runs (3 atoms, light settings): from 18 s (8×8×8 k-mesh) to 39 s (8×8×8 k-mesh, spin-polarised) on 4 vCPUs (AMD EPYC), summing to 82 s.", "The learned potential PET-OMat, finite-difference Hessian to precondition DFT's relaxation, 2 runs (3 atoms): 9 to 12 s each on 4 vCPUs (Intel Xeon).", "VASP, SCAN relaxation, 2 runs (3 atoms): 99 s (8×8×8 k-mesh, 4 steps) and 2.6 min (2,366 k-points, 3 steps) on 4 vCPUs (AMD EPYC).", "VASP, SCAN single point with band energies (3 atoms, 10×10×10 k-mesh, bands at 188 k-points): 76 s on 4 vCPUs (AMD EPYC).", "Together these used 29 vCPU-minutes."]}}